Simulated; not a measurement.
{"formula": "V2AlC", "space_group": "P6_3/mmc", "property": "Bader charges", "method": {"name": "r²SCAN, with Bader's analysis of the density", "program": "our DFT code", "known_error": "In our tests on over 100 crystals, our DFT code's and VASP's mean charges of an element differed by 0.01 e in the median, and by about 0.3 e at most, in perchlorates, where our DFT code's match a calculation with all the electrons."}, "notes": ["A Bader charge is not an oxidation state: in a salt it's usually smaller, and in an alloy it also counts how the atoms share the space.", "Our own script averages the atoms' charges, and gives any maximum of the density on a bond between two like atoms of a non-metal or metalloid to those atoms.", "Electrons between the atoms, as in an electride, count as an atom's unless the density has a maximum there."], "values": {"mean_charges_e": {"V": 1.04, "Al": -0.3, "C": -1.77}, "mean_basin_volumes_Å3": {"V": 10.2, "Al": 16.6, "C": 10.3}}, "structure": {"cell": {"a": 2.885, "c": 13.117}, "sites": [["V", "4f", "1/3", "2/3", 0.5856], ["Al", "2c", "1/3", "2/3", 0.25], ["C", "2a", 0, 0, 0]], "relaxed_in": "r²SCAN", "starting_structure": "a calculated one from the Materials Project"}, "ground_state": {"method": "r²SCAN", "program": "our DFT code", "energy_above_hull_meV_per_atom": 0, "magnetic_order": "none"}, "run_times": {"this_property": ["Our DFT code, r²SCAN single point with Bader charges (8 atoms, 1,156 k-points): 29 s on 4 vCPUs (Intel Xeon)."]}}